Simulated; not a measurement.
{"formula": "PbAcInCl6", "space_group": "P4_2nm", "property": "electric field gradients and quadrupole couplings", "method": {"name": "r²SCAN+rVV10", "program": "dft", "known_error": "In our tests on 74 crystals, 83 quadrupole couplings of various elements lay typically 10% from the measured ones, and within 25% four times in five, though small ones can be far off."}, "notes": ["The gradients are for atoms at rest. Vzz is the tensor's principal value of largest size. A coupling is the size of eQVzz/h, for the isotope's tabulated quadrupole moment Q (Stone, IAEA, INDC(NDS)-0833, 2021). A site's number counts its element's sites in the structure's order.", "Spin–orbit coupling is left out, which can move the gradients at and beside Pb and In. In our tests it moved some heavy elements' by next to nothing, and Bi's in Bi₂Se₃ by over half.", "We haven't compared a gradient at Pb and Ac with measurement, so the known error doesn't cover it.", "The remaining notes are on the crystal's structure and ground state.", "Without spin–orbit coupling, the gap in r²SCAN+rVV10 of a halide of Tl or Pb is typically about 10% too narrow.", "With spin–orbit coupling a gap in r²SCAN+rVV10 is usually too narrow, so it needn't be nearer the real one than the gap without."], "caution": "Some of these results are doubtful; see the notes after them.", "values": {"sites": {"Pb": {"Vzz_1e21_V_per_m2": 4.73, "asymmetry": 0.98}, "In": {"Vzz_1e21_V_per_m2": 1.83, "asymmetry": 0.27, "isotope": "115In", "quadrupole_coupling_size_MHz": 34.1, "highest_NQR_line_MHz": 5.65}, "Ac": {"Vzz_1e21_V_per_m2": 11.9, "asymmetry": 0.78}, "Cl1": {"Vzz_1e21_V_per_m2": -4.48, "asymmetry": 0.87, "Vzz_axis": "at right angles to c", "isotope": "35Cl", "quadrupole_coupling_size_MHz": 8.85, "highest_NQR_line_MHz": 4.95}, "Cl2": {"Vzz_1e21_V_per_m2": 5.5, "asymmetry": 0.86, "Vzz_axis": "towards a neighbouring Pb", "isotope": "35Cl", "quadrupole_coupling_size_MHz": 10.9, "highest_NQR_line_MHz": 6.07}, "Cl3": {"Vzz_1e21_V_per_m2": 4.92, "asymmetry": 0.91, "Vzz_axis": "at 30° to its shortest bond (to Ac)", "isotope": "35Cl", "quadrupole_coupling_size_MHz": 9.72, "highest_NQR_line_MHz": 5.49}}}, "structure": {"cell": {"a": 6.868, "c": 13.624}, "sites": [["Pb", "2a", 0, 0, 0], ["In", "2a", 0, 0, 0.3339], ["Ac", "2a", 0, 0, 0.6673], ["Cl", "4c", 0.1852, 0.1852, 0.834], ["Cl", "4c", 0.2038, 0.2038, 0.513], ["Cl", "4c", 0.204, 0.204, 0.1553]], "relaxed_in": "r²SCAN+rVV10", "starting_structure": "a calculated one from the Alexandria database"}, "ground_state": {"method": "r²SCAN+rVV10", "program": "dft", "energy_above_hull_meV_per_atom": 141, "magnetic_order": "none"}, "notes_on_the_results": {"notes": ["By Löwdin's projections, Cl1's p orbital along the axis of Vzz holds 1.88 electrons, and the two across it 1.77 each on average; Cl2's p orbital along the axis of Vzz holds 1.73 electrons, and the two across it 1.85 each on average; Cl3's p orbital along the axis of Vzz holds 1.74 electrons, and the two across it 1.85 each on average. These counts move charge from anions to cations, so they compare only between sites with like neighbours, and to about 0.03 electron. In our tests an imbalance of under 0.2 electron followed the gradient poorly.", "Where the asymmetry is near 1, Vzz's sign and axis say little."]}, "run_times": {"this_property": ["r²SCAN+rVV10 single point with electric field gradients (18 atoms, 64 k-points): 70 s on 4 vCPUs (Intel Xeon).", "r²SCAN+rVV10 single point (18 atoms, 64 k-points): 89 s on 4 vCPUs (Intel Xeon).", "Together these used 11 vCPU-minutes."]}}